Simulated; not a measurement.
{"formula": "HfPt6Cu5", "space_group": "Cmmm", "property": "optical response and colour of a metal", "method": {"name": "r²SCAN", "program": "dft", "known_error": "In our tests on 21 metals, its reflectance near 633 nm missed the measured one by 4 percentage points in the median, but by 19 to 28 in copper, TiN and AuAl₂, and in an earlier test by 38 in VN."}, "notes": ["The spectrum is that of independent particles, without local fields or spin–orbit coupling. The free electrons' damping isn't calculated, but taken as 0.1 eV. The transitions between bands are smeared by 0.1 eV, and their lifetimes, which would smooth peaks and dips, are left out.", "A reflectance is a flat surface's at normal incidence, and the colour is that of its mirror reflection in daylight. They and ε are means over polarisations. The film is free-standing and has that mean ε, and the sunlight is AM1.5G. The sphere is far smaller than the wavelength, and a value for a range is a mean over photon energy. The dip is the lowest clear local minimum from 390 to 750 nm, and its place is only rough.", "r²SCAN puts the filled d bands of Cu too high, so any transitions from them begin too low, in a true metal by some tenths of an eV.", "The lowest plasmon is taken as the first energy at which ε₁ rises through zero with an ε₂ under 2, or under 5 if that zero is sharp."], "values": {"unscreened_plasma_energy_of_free_electrons_eV": 5.41, "least_unscreened_plasma_energy_over_polarisations_eV": 4.98, "polarisation_of_plasmon_and_onset": "along a", "lowest_plasmon_eV": null, "interband_onset_eV": null, "reflectance_percent": {"450 nm": 53, "550 nm": 53, "633 nm": 57, "650 nm": 58}, "permittivity_at_633_nm": {"ε1": -4.0, "ε2": 19}, "dip_in_reflectance": {"wavelength_nm": 460, "reflectance_percent": 53}, "interband_ε2": {"0.5 eV": 75, "0.75 eV": 44, "1 eV": 37, "1.25 eV": 28, "1.5 eV": 25, "2 eV": 18, "3 eV": 18, "5 eV": 7.0}, "plasmonic_quality_−ε1/ε2_at_633_nm": 0.21, "colour_CIELAB": {"L*": 78, "a*": 2, "b*": 0, "C*": 2}, "sunlight_absorbed_by_an_opaque_piece_percent": 37, "daylight_through_a_10_nm_film_percent": 24, "width_of_hyperbolic_range_eV": 0.0, "absorption_of_a_small_sphere_in_water_um2_per_um3": {"400 to 700 nm": 14, "700 to 1350 nm": 4.9}, "mean_interband_ε2_from_800_to_2500_nm": 38}, "structure": {"cell": {"a": 3.941, "b": 11.783, "c": 7.308}, "sites": [["Hf", "2a", 0, 0, 0], ["Pt", "4l", 0, 0.5, 0.2536], ["Pt", "8n", 0, 0.1687, 0.2571], ["Cu", "2d", 0, 0, 0.5], ["Cu", "4i", 0, 0.3263, 0], ["Cu", "4j", 0, 0.3376, 0.5]], "relaxed_in": "r²SCAN", "starting_structure": "a calculated one from the Alexandria database"}, "ground_state": {"method": "r²SCAN", "program": "dft", "energy_above_hull_meV_per_atom": 32, "magnetic_order": "none"}, "notes_on_the_results": {"notes": ["The free electrons' plasma energy is 5.41 eV (5.8 along a, 5.4 along b and 5.0 along c). The plasmon is given for light polarised along a, where the crystal conducts best. That polarisation's ε₁ first rises through zero at 2.23 eV, but with an ε₂ of 18 that is too damped to count as a plasmon. That polarisation has no plasmon up to 24 eV.", "For light polarised along a, the ε₂ of the transitions between bands is already over 1 at 0.3 eV, the lowest energy that is looked at, so no onset is given.", "At 633 nm, depending on the polarisation, it reflects 59% along a, 57% along b and 56% along c, a contrast of 2 points by the unrounded values.", "The absorption of a small sphere of it in water has no strong, clear peak between 0.5 and 5 eV, but rises to 69 μm² per μm³ by 5 eV. The sphere's plasmon needs ε₁ near −3.5 and a small ε₂.", "From 7.20 eV to 7.89 eV, ε₁ is negative for one polarisation and positive for another, and that is the widest of several such stretches. But to count as hyperbolic it has to be larger in size than ε₂ in both, and no such range is 0.05 eV wide. Within that stretch it comes nearest at 7.76 eV, where ε is 0.25 + 4.3i along a, −0.06 + 4.7i along b and −0.47 + 4.2i along c."]}, "run_times": {"this_property": ["r²SCAN single point with independent-particle optics (12 atoms, 400 k-points, 205 bands, k·p interpolation between the k-points): 3.0 min on 4 vCPUs (AMD EPYC)."]}}